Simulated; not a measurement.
{"series": "Conductors on both sides of 4 atomic planes of Co(0001)", "what_changes": "the conductor, and with it the match of the lattices", "about": "These values are gathered from the members' own records, and the series may have further members that aren't given here. A pair of members is compared in the methods that have both. The methods disagree on it if two put it in opposite orders, each by more than any stated margin, and it's otherwise too close to tell if one is within that margin. Signs are counted likewise. A percentage is null where the mean size is within the margin. Agreement between methods doesn't show that they're right.", "quantities": [{"quantity": "the specific resistance at 300 K, in fΩ m²", "methods_and_checks": ["Landauer transmission at zero bias between perfect leads, by plane-wave DFT, with every method on one structure. The value is 1/G − (1/G₁ + 1/G₂)/2, where G₁ and G₂ are the ballistic conductances of the two leads alone. This method missed its lab check. On sharp joins of 27 pairs of elemental metals, the main method differed from the resistances measured in cold, mostly sputtered multilayers by a factor of 1.8 on average, with 16 too high, and several off by over threefold. A magnet counted by a quarter of the sum of its two spins' resistances. Without the 4 pairs that mix most in those samples the mean factor was 1.6. Where two pairs' measurements differ by over 75%, it ordered them rightly 83% of the time. Through a layer of h-BN it was many orders of magnitude under the one measurement, whose transferred sheet may not have been in clean contact. We found no usable measurement for a conducting liner, a residue or a compound's join."], "members": [{"member": "Cu(111)"}, {"member": "Ir(111)"}, {"member": "Mo(110)"}, {"member": "Rh(111)"}, {"member": "Ru(0001)"}]}, {"quantity": "the work of adhesion (the least, where several interfaces were parted), in J/m²", "methods_and_checks": ["Plane-wave DFT, at 0 K, with the other methods as single points. Works of adhesion missed our lab check, on 12 similar pairs, nearly all with Cu. Clean cells at 0 K differed from the measurements, most of which were made hot, by 99% of their size on average (10 too high)."], "members": [{"member": "Cu(111)"}, {"member": "Ir(111)"}, {"member": "Mo(110)"}, {"member": "Rh(111)"}, {"member": "Ru(0001)"}]}]}